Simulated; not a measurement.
{"formula": "PaSc2Os3", "space_group": "P-3m1", "property": "plasma frequency and Fermi velocity", "method": {"name": "r²SCAN", "program": "The DFT code and BoltzTraP2 26.3.1", "known_error": "In our tests on 28 metals, its plasma frequencies missed the measured ones by 13% in the median and were mostly too high, most of all in the magnets Fe and FeSn, at 1.7 and 2.6 times the measured."}, "notes": ["BoltzTraP2 interpolated the bands from 231 irreducible k-points. The sums over the Fermi surface are at 300 K, without spin–orbit coupling. The plasma frequency is Drude's, unscreened. All electrons are taken to have one mean free path λ, which isn't calculated. Correlations that make electrons heavier are left out.", "In reality an actinide's 5f bands are much changed by spin–orbit coupling and by correlation, which are left out, so these figures are only a rough guide wherever those bands reach the Fermi level.", "The remaining notes are on the crystal's structure and ground state.", "Few compounds of Pa have been made, so a missing competing phase is likelier than usual.", "DFT can miss strong correlation in the 5f bands of protactinium, so the real states at the Fermi level may be quite different."], "values": {"plasma_frequency_eV": 5.05, "rms_fermi_velocity_1e5_m_per_s": 7.89, "resistivity_times_mean_free_path_1e-16_ohm_m2": 15.5, "lowest_plasma_frequency_eV": 4.88, "highest_plasma_frequency_eV": 5.37, "resistivity_times_mean_free_path_along_best_axis_1e-16_ohm_m2": 13.6, "resistivity_times_mean_free_path_along_worst_axis_1e-16_ohm_m2": 16.7}, "structure": {"cell": {"a": 4.68, "c": 5.664}, "sites": [["Pa", "1a", 0, 0, 0], ["Sc", "2d", "1/3", "2/3", 0.3452], ["Os", "1b", 0, 0, 0.5], ["Os", "2d", "1/3", "2/3", 0.8345]], "relaxed_in": "r²SCAN", "starting_structure": "a calculated one from the Alexandria database"}, "ground_state": {"method": "r²SCAN", "program": "dft", "energy_above_hull_meV_per_atom": 1, "magnetic_order": "none"}, "notes_on_the_results": {"notes": ["The plasma frequency is 4.88 eV in the ab plane and 5.37 along c, with a root mean square of 5.05. On their own k-mesh, these sums have 0.28 states per eV and atom at the Fermi level.", "The resistivity times λ is 16.7 × 10⁻¹⁶ Ω m² in the ab plane and 13.6 along c, with a harmonic mean of 15.5."]}, "run_times": {"this_property": ["r²SCAN single point with band energies, 2 runs (6 atoms, 525 k-points): 21 s (bands at 94 k-points) and 21 s (bands at 231 k-points) on 4 vCPUs (Intel Xeon).", "r²SCAN single point with band energies (6 atoms, 525 k-points, bands at 320 k-points): 4 s on 16 vCPUs (AMD EPYC).", "BoltzTraP2, band interpolation and Boltzmann transport, 2 runs (6 atoms, 3 bands): 7 s (231 irreducible k-points) and 9 s (94 irreducible k-points) on 4 vCPUs (AMD EPYC).", "Together these used 4.9 vCPU-minutes."]}}